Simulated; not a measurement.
{"formula": "Rb2La2CeO6", "space_group": "C2/m", "property": "spin–orbit splittings at the band edges", "method": {"name": "r²SCAN with spin–orbit coupling", "program": "dft", "known_error": "In our tests on 11 semiconductors with no atom heavier than tellurium, r²SCAN's split-off energies were typically 5% under the measured ones (in Carrier and Wei, arXiv:cond-mat/0403409), while its gaps are usually too narrow, and its spin splittings have had only one test against measurement (Sakano et al., arXiv:1205.3005)."}, "notes": ["The bands, and so the gap, were made self-consistent with spin–orbit coupling, with no atom moved.", "The crystal has an inversion, which with time reversal keeps every level twofold, so no band's spins are split.", "Coordinates of k are in the reciprocal axes of the conventional cell.", "The remaining notes are on the crystal's structure and ground state.", "The gap in r²SCAN is typically 20 to 30% too narrow, by our tests."], "values": {"r²SCAN_gap_without_the_coupling_eV": 2.71, "r²SCAN_gap_with_the_coupling_eV": 2.57, "valence_top_at": "zone-boundary point k = (0, 1, 0)", "conduction_bottom_at": "zone-boundary point k = (0.5, 0.5, −0.5)", "valence_spin_splitting_meV": 0, "valence_spin_splitting_coefficient_α_eV_Å": 0, "conduction_spin_splitting_meV": 0, "conduction_spin_splitting_coefficient_α_eV_Å": 0}, "structure": {"cell": {"a": 6.385, "b": 10.98, "c": 6.902, "beta": 107.22}, "sites": [["Rb", "4g", 0, 0.1661, 0], ["La", "4h", 0, 0.3347, 0.5], ["Ce", "2c", 0, 0, 0.5], ["O", "4i", 0.2491, 0, 0.3313], ["O", "8j", 0.2075, 0.1625, 0.6663]], "relaxed_in": "r²SCAN", "starting_structure": "a calculated one from the Alexandria database"}, "ground_state": {"method": "r²SCAN", "program": "dft", "energy_above_hull_meV_per_atom": 40, "magnetic_order": "none"}, "notes_on_the_results": {"notes": ["Without the coupling, the conduction edge at the zone-boundary point k = (0.5, 0.5, −0.5) has three levels within 271 meV. With it, the second pair of levels there lies 259 meV higher than the first, and the third 360 meV higher. The closest fit to one threefold level has a split-off energy of 206 meV. That doesn't count as a value, since they may be unrelated f levels of Ce or La.", "Without the coupling, the valence edge isn't a threefold level that lies clear of the other bands, so it gets no split-off energy."]}, "run_times": {"this_property": ["r²SCAN+SOC single point with band energies (11 atoms, 45 k-points, with a search for the band edges over many further k-points): 21 s on 16 vCPUs (Intel Xeon)."]}}